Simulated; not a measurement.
{"formula": "ScCuB", "space_group": "Cmcm", "property": "Bader charges", "method": {"name": "r²SCAN, with Bader's analysis of the density", "program": "our DFT code", "known_error": "In our tests on over 100 crystals, our DFT code's and VASP's mean charges of an element differed by 0.01 e in the median, and by about 0.3 e at most, in perchlorates, where our DFT code's match a calculation with all the electrons."}, "notes": ["A Bader charge is not an oxidation state: in a salt it's usually smaller, and in an alloy it also counts how the atoms share the space.", "Our own script averages the atoms' charges, and gives any maximum of the density on a bond between two like atoms of a non-metal or metalloid to those atoms.", "Electrons between the atoms, as in an electride, count as an atom's unless the density has a maximum there."], "structure": {"cell": {"a": 3.439, "b": 13.923, "c": 3.13}, "sites": [["Sc", "4c", 0, 0.0996, 0.25], ["Cu", "4c", 0, 0.2951, 0.25], ["B", "4c", 0, 0.4701, 0.25]], "relaxed_in": "r²SCAN", "starting_structure": "a calculated one from the Alexandria database"}, "values": {"mean_charges_e": {"Sc": 1.59, "Cu": -0.54, "B": -1.05}, "mean_basin_volumes_Å3": {"Sc": 9.8, "Cu": 15.9, "B": 11.8}}, "ground_state": {"method": "r²SCAN", "program": "our DFT code", "energy_above_hull_meV_per_atom": 68, "magnetic_order": "none"}, "run_times": {"this_property": ["Our DFT code, r²SCAN single point with Bader charges (6 atoms, 1,152 k-points): 18 s on 4 vCPUs (AMD EPYC)."]}}